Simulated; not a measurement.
{"formula": "Zr3TeI7", "space_group": "P3m1", "property": "effective masses", "method": {"name": "r²SCAN+rVV10 without spin–orbit coupling or phonons, as the bare bands' conductivity masses, averaged over each edge's carriers at 300 K", "program": "The DFT code and BoltzTraP2 26.3.1"}, "notes": ["A carrier's mass is the harmonic mean over directions.", "The distance to the next band is the least at one k-point, among the states within 0.1 eV of the edge.", "A density-of-states mass is that of one band with both spins which would hold as many carriers.", "The moments are held in their order, which a real crystal may have lost at 300 K. Another order, even of nearly the same energy, can halve or double a heavy mass.", "The remaining notes are on the crystal's structure and ground state.", "Without a U, the gap in r²SCAN+rVV10 of a compound with moments on an open d shell can be several times too narrow.", "r²SCAN+rVV10 can choose the wrong magnetic order, or give one to a crystal that really has none."], "caution": "Some of these results are doubtful; see the notes after them.", "values": {"electron_mass_mₑ": 4.1, "electron_masses_by_direction_mₑ": {"in the ab plane": 4.5, "along c": 3.5}, "electron_density_of_states_mass_mₑ": 2.3, "effective_density_of_conduction_states_at_300_K_per_cm3": 8.5e+19, "conduction_bottom_at": "A", "distance_to_the_next_conduction_band_of_its_spin_eV": 0.14, "distance_to_the_conduction_bottom_of_the_other_spin_eV": 0.38, "hole_mass_mₑ": 7.7, "hole_masses_by_direction_mₑ": {"in the ab plane": 9.3, "along c": 5.7}, "hole_density_of_states_mass_mₑ": 6.4, "effective_density_of_valence_states_at_300_K_per_cm3": 4.1e+20, "valence_top_at": "K", "distance_to_the_next_valence_band_of_its_spin_eV": 0.0, "distance_to_the_valence_top_of_the_other_spin_eV": 1.13}, "structure": {"cell": {"a": 8.063, "c": 6.976}, "sites": [["Zr", "3d", 0.1444, 0.8556, 0], ["Te", "1a", 0, 0, 0.286], ["I", "1b", "1/3", "2/3", 0.767], ["I", "3d", 0.5002, 0.4998, 0.2273], ["I", "3d", 0.831, 0.169, 0.735]], "relaxed_in": "r²SCAN+rVV10", "starting_structure": "a calculated one from the Alexandria database"}, "ground_state": {"method": "r²SCAN+rVV10", "program": "dft", "energy_above_hull_meV_per_atom": 9, "magnetic_order": "ferromagnetic"}, "notes_on_the_results": {"on_the_method": {"known_error": "We have no test on magnets or on bands as narrow as its electrons' and holes', whose masses depend strongly on the functional, and whose real carriers often hop as small polarons."}}, "run_times": {"this_property": ["r²SCAN+rVV10 single point with band energies, 4 runs (11 atoms, 144 k-points, spin-polarised): from 24 s (bands at 24 k-points) to 3.0 min (bands at 320 k-points) on 16 vCPUs (Intel Xeon), summing to 7.5 min.", "BoltzTraP2, band interpolation and Boltzmann transport (11 atoms, 7 bands, 126 irreducible k-points): 3 s on 4 vCPUs (Intel Xeon).", "Together these used 2.0 vCPU-hours."]}}